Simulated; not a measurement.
{"formula": "ZrCr2", "space_group": "I4_1/amd", "property": "a first look at the mean thermal expansion and, from orthorhombic up, each axis's", "method": {"name": "quasi-harmonic phonons in a learned potential, starting from the crystal as relaxed in r²SCAN", "program": "the learned potential PET-OMat", "settings": {"potential": "PET-OMat"}, "run_in": "PET-OMat", "by_quantity": ["bulk modulus: PET-OMat, Reuss's bound at 300 K, on a structure that the potential relaxed and DFT didn't", "Grüneisen parameter: PET-OMat, quasi-harmonic to first order, on a structure that the potential relaxed and DFT didn't, at 300 K", "heat capacity: PET-OMat, quasi-harmonic to first order, at constant pressure, on a structure that the potential relaxed and DFT didn't, at 300 K", "linear thermal expansion: PET-OMat, quasi-harmonic to first order, on a structure that the potential relaxed and DFT didn't, at 300 K; a mean over directions", "mean linear thermal expansion: PET-OMat, quasi-harmonic to first order, on a structure that the potential relaxed and DFT didn't; a mean over directions"], "in_general": "The potential, not DFT, relaxes the crystal, whose phonons are calculated with it pulled and pushed. Grüneisen's relation gives the expansion, at the volume of 0 K. A potential's phonons can change erratically with strain. Which axis expands most is often wrong. The potential gives the forces and stresses. Our own scripts relax the crystal and take its compliance and force constants by finite differences, phonopy interpolates those, and the scripts sum over the modes.", "caveats": ["This first-order formula was chosen here over the full quasi-harmonic one because it matched measured expansions better, and this crystal may have been among those compared."]}, "structure": {"origin_choice": 2, "cell": {"a": 5.372, "c": 6.942}, "sites": [["Zr", "4a", 0, 0.75, 0.125], ["Cr", "8d", 0, 0, 0.5]], "relaxed_in": "r²SCAN", "starting_structure": "a measured one from the Crystallography Open Database"}, "values": {"mean_linear_thermal_expansion_at_300_K_by_a_learned_potential_in_10⁻⁶/K": 8.1, "mean_linear_thermal_expansion_from_300_to_1000_K_by_a_learned_potential_in_10⁻⁶/K": 8.5, "mean_Grüneisen_parameter_at_300_K_by_a_learned_potential": 1.57, "thermal_pressure_coefficient_at_300_K_by_a_learned_potential_in_MPa/K": 3.97, "Reuss_bulk_modulus_at_300_K_by_a_learned_potential_in_GPa": "162.6 (and 165.9 at 0 K without vibrations)", "heat_capacity_at_constant_pressure_at_300_K_by_a_learned_potential_in_J/(K·mol_of_atoms)": 23.3, "thermal_expansion_along_a_at_300_K_by_a_learned_potential_in_10⁻⁶/K": 8.1, "thermal_expansion_along_b_at_300_K_by_a_learned_potential_in_10⁻⁶/K": 8.1, "thermal_expansion_along_c_at_300_K_by_a_learned_potential_in_10⁻⁶/K": 8.1}, "notes_on_the_results": {"notes": ["Thermal expansion, quasi-harmonic to first order, in the learned potential PET-OMat, which learned PBE. The potential itself relaxed the crystal, to 15.09 Å³ per atom (10% less than in r²SCAN) and space group Fd-3m, and every value here is for that structure, which DFT didn't relax. The phonons are on a dense mesh, with the crystal pulled and pushed a little. It leaves out electrons, spins, defects, melting and other changes of phase, and any anharmonicity beyond the modes' shift with strain. PET-OMat takes no spins as input, and learned mostly from parallel ones.", "Structure as PET-OMat, and not DFT, relaxed it: {\"group\": \"Fd-3m\", \"origin\": 2, \"cell\": {\"a\": 7.128}, \"sites\": [[\"Zr\", \"8a\", 0.125, 0.125, 0.125], [\"Cr\", \"16d\", 0.5, 0.5, 0.5]]} Neighbours: Zr has 12 Cr at 2.96 Å and 4 Zr at 3.09 Å. Cr has 6 Cr at 2.52 Å and 6 Zr at 2.96 Å [icosahedron].", "At 300 K the mean linear coefficient is 8.1 × 10⁻⁶/K. The mean coefficient is 4.5 at 100 K, 7.3 at 200 K, 8.4 at 400 K, 8.5 at 500 K, 8.6 at 700 K, 8.7 at 1000 K and 8.7 at 1300 K, and averages 8.5 from 300 to 1000 K. The modes and the stiffness are kept as at 0 K, so a real crystal's coefficient usually rises further when hot.", "At 300 K the coefficient is the mean Grüneisen parameter, 1.57, times the heat capacity, 2.53 J/(K cm³), over three times the bulk modulus, 164.4 GPa by Reuss's bound, all at the volume that zero-point motion gives at 0 K. The first two multiply to the thermal pressure coefficient, by which the pressure rises at fixed volume: 3.97 MPa/K.", "The lowest third of the modes, at 132 cm⁻¹ on average and with 55% of their kinetic energy on Zr, have a Grüneisen parameter of 1.35, and add 2.4 × 10⁻⁶/K to the mean coefficient. For the middle third (207 cm⁻¹, 72% on Cr) those are 1.43 and 2.4, and for the highest (252 cm⁻¹, 83% on Cr) 1.96 and 3.2.", "Zero-point motion changes the static crystal's volume by +0.39%, and warming to 300 K by a further +0.47%. That takes the bulk modulus from the static crystal's 165.9 GPa to 162.6. The heat capacity at 300 K is 23.1 J/(K·mol of atoms) at constant volume, and 23.3 at constant pressure."]}, "run_times": {"this_calculation": ["The learned potential PET-OMat, relaxation (6 atoms): 9 s on 4 vCPUs (Intel Xeon).", "The learned potential PET-OMat, relaxation, and quasi-harmonic phonons in supercells (6-atom unit cell): 34 s on 4 vCPUs (Intel Xeon).", "Together these used 2.9 vCPU-minutes."]}}